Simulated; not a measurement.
{"material": "amorphous Ti₅₃Ta₃₀Al₁₇ oxide", "family": "optical oxide films and glasses", "design": {"base": "Ti", "second": "Ta", "second_percent": 30, "third": "Al", "third_percent": 17, "fourth": null, "fourth_percent": 0}, "nominal_atomic_percent": {"Al": 5.55, "O": 67.37, "Ta": 9.79, "Ti": 17.29}, "method": "One cell of this glass, which learned potentials quenched from the melt and DFT then relaxed. One cell's values scatter about the glass's. Springs kept the hot anions from pairing. So fast a quench leaves more disorder than a real glass has, and the composition may really crystallise or unmix. VASP then calculated the cells in r²SCAN+rVV10 at one k-point, without spin. A cell counts as relaxed if no force is over 0.15 eV/Å. A learned potential proposes how the ions follow a strain or a field, and directions in which it slides are pinned. That can leave one cell's modulus a fifth too high. The moduli are Voigt's averages, an upper bound. Neighbours are counted within 1.32 times the cation's usual distance to its three nearest anions, and their means are over the cations. The mean bond length averages each kind of bond's median. The formation energy is from the elements' crystals and molecules, whose runs had their own cutoff and k-meshes, with no correction. The electrons' responses are plain r²SCAN's. The spectrum is of independent electrons on a finer mesh, with the empty bands raised by HSE06's shift. Tauc's line is fitted where α is 30,000 to 200,000 per cm, and no gap is given where it ends well below the cells' lowest transitions. The index is at 633 nm, from ε∞ in a finite field, with that spectrum's dispersion.", "check_against_measurements": {"summary": "Against measurements on dense films and bulk glasses of oxides and oxynitrides, this method's mean error, and its root-mean-square error in a change, were: density 1% low and 5% (45 cases); Young's modulus 18% low and 21% (29 cases); index 1% high and 3% (34 cases); dielectric constant κ 3% low and 37% (76 cases); Tauc gap 13% low and 23% (31 cases, and 1 with no value). Over amorphous materials of all sorts, they were 1% high and 2% for 50 bond lengths, and 1% high and 13% for 53 coordination numbers. No formation energy or thermal conductivity was compared.", "properties": {"density": {"bar": "met", "least_change_taken_as_resolved": "12%"}, "Young's modulus": {"bar": "missed, with an error in a change of 21% (23% among films), against a bar of 11% and 64% for predicting no change", "least_change_taken_as_resolved": "26%"}, "refractive index": {"bar": "missed, with an error in a change of 4.1% among films, against a bar of 3.5% and 19% for predicting no change", "least_change_taken_as_resolved": "7%"}, "dielectric constant κ": {"bar": "missed, with an error in a change of 37% (45% among films), against a bar of 15% and 90% for predicting no change", "least_change_taken_as_resolved": "57%"}, "Tauc gap": {"bar": "missed, with an error in a change of 23%, against a bar of 9% and 39% for predicting no change", "least_change_taken_as_resolved": "26%"}, "mean bond length": {"bar": "missed, with an error in a change of 2.7% among films, against a bar of 2% and 22% for predicting no change", "least_change_taken_as_resolved": "4%"}, "mean coordination number": {"bar": "missed, with an error in a change of 13% (15% among films), against a bar of 10% and 69% for predicting no change", "least_change_taken_as_resolved": "17%"}}}, "atoms_in_the_cell": {"Al": 5, "O": 69, "Ta": 11, "Ti": 17}, "density_g_per_cm3": 5.559, "youngs_modulus_gpa": 111.848, "mean_coordination": 5.758, "mean_bond_length_angstrom": 1.954, "formation_energy_ev_per_atom": -3.165, "bulk_modulus_gpa": 83.51, "shear_modulus_gpa": 43.801, "failures": [], "structure_from_the_learned_potential": {"cubic_cell_side_angstrom": 10.739, "positions_angstrom": {"Al": [[0.638, 4.737, 6.007], [7.536, 10.419, 2.888], [10.619, 6.308, 3.534], [1.417, 0.763, 4.221], [10.034, 1.791, 10.488]], "O": [[3.192, 5.993, 2.532], [2.426, 0.793, 5.735], [0.015, 1.052, 5.397], [8.724, 2.523, 5.687], [4.823, 7.068, 4.85], [5.811, 2.562, 9.51], [4.39, 1.07, 7.865], [7.391, 10.05, 4.656], [0.186, 4.696, 4.293], [5.155, 4.43, 3.396], [7.339, 7.276, 4.627], [6.705, 6.341, 2.083], [9.495, 9.312, 5.8], [6.708, 3.318, 1.438], [1.309, 7.372, 3.976], [1.956, 0.252, 8.075], [6.109, 8.995, 2.947], [8.193, 1.562, 10.72], [0.365, 9.784, 1.76], [6.253, 0.134, 9.351], [8.146, 9.383, 8.926], [6.176, 0.529, 1.985], [8.544, 7.298, 0.16], [3.72, 2.424, 3.196], [10.666, 8.305, 9.882], [2.288, 0.331, 2.612], [4.117, 10.366, 0.194], [1.356, 7.59, 1.265], [0.083, 2.373, 8.895], [0.365, 5.398, 1.944], [9.311, 3.72, 10.497], [3.976, 6.225, 7.502], [6.515, 8.977, 0.161], [6.789, 8.508, 6.779], [2.489, 1.504, 10.325], [2.653, 8.525, 6.1], [2.292, 7.669, 9.079], [3.509, 8.866, 2.614], [8.491, 9.791, 1.471], [4.487, 7.555, 0.459], [4.758, 10.022, 5.586], [0.98, 9.723, 4.346], [1.237, 6.418, 6.609], [0.624, 8.899, 7.463], [9.891, 0.473, 7.523], [7.338, 0.645, 6.883], [9.478, 7.408, 7.805], [6.501, 2.142, 4.06], [9.823, 4.579, 6.968], [9.684, 7.469, 2.568], [7.421, 5.816, 6.876], [3.165, 5.474, 10.334], [1.318, 3.245, 6.718], [7.614, 4.574, 4.501], [1.218, 2.375, 3.47], [9.879, 6.942, 5.168], [2.272, 3.869, 1.755], [6.191, 3.187, 6.727], [5.931, 7.272, 9.162], [8.096, 3.422, 8.403], [4.333, 2.139, 0.868], [8.751, 0.909, 3.678], [0.378, 5.459, 9.241], [9.882, 10.707, 10.112], [4.409, 9.153, 8.207], [2.861, 4.997, 5.104], [0.446, 2.169, 1.052], [6.823, 5.214, 10.284], [9.21, 3.36, 2.551]], "Ta": [[7.347, 3.452, 10.35], [2.382, 1.889, 1.53], [9.991, 8.448, 1.054], [5.521, 2.305, 2.487], [3.9, 6.855, 9.354], [0.864, 1.478, 7.108], [4.898, 9.155, 1.368], [0.496, 8.318, 5.616], [8.802, 0.39, 5.67], [5.969, 8.715, 4.927], [3.344, 10.207, 6.918]], "Ti": [[4.234, 1.186, 9.967], [8.218, 2.788, 3.957], [1.696, 8.894, 2.702], [8.346, 7.269, 6.383], [7.804, 4.071, 6.602], [6.222, 8.992, 8.59], [9.936, 9.609, 8.581], [3.254, 6.624, 5.925], [2.081, 5.849, 1.183], [7.827, 10.49, 10.481], [6.457, 5.838, 3.755], [3.355, 4.363, 3.44], [10.017, 4.033, 8.76], [0.22, 3.603, 2.544], [6.875, 6.928, 0.277], [6.128, 1.716, 7.773], [0.55, 7.109, 8.538]]}}, "structure_relaxed_by_dft": {"cubic_cell_side_angstrom": 10.649, "positions_angstrom": {"Al": [[0.686, 4.682, 5.97], [7.45, 10.31, 2.813], [10.459, 6.344, 3.443], [1.312, 0.758, 4.347], [10.378, 1.38, 10.444]], "O": [[3.007, 6.002, 2.387], [2.317, 0.751, 5.856], [10.594, 1.128, 5.461], [8.545, 2.587, 5.611], [4.849, 6.948, 4.715], [5.963, 2.616, 9.442], [4.253, 1.085, 7.956], [7.395, 9.896, 4.583], [0.164, 4.733, 4.281], [5.065, 4.508, 3.139], [7.299, 7.233, 4.628], [6.828, 6.331, 2.059], [9.399, 9.306, 6.084], [6.65, 3.165, 1.419], [1.271, 7.321, 3.918], [2.052, 0.452, 8.324], [6.049, 8.903, 2.884], [8.441, 1.604, 10.53], [0.417, 9.814, 1.714], [6.417, 0.164, 9.177], [8.177, 9.165, 8.698], [5.997, 0.4, 1.796], [8.584, 7.288, 0.046], [3.614, 2.469, 3.087], [0.117, 8.214, 9.616], [2.283, 0.285, 2.867], [3.944, 10.069, 10.604], [1.257, 7.552, 1.171], [0.191, 2.398, 8.987], [0.206, 5.391, 1.904], [9.225, 4.207, 10.467], [4.091, 5.943, 7.429], [6.505, 8.943, 0.036], [6.657, 8.495, 6.68], [1.716, 1.002, 10.641], [2.743, 8.244, 5.867], [2.584, 7.491, 9.041], [3.444, 8.788, 2.45], [8.435, 9.792, 1.412], [4.655, 7.337, 0.488], [4.575, 9.907, 5.523], [0.839, 9.634, 4.398], [1.37, 6.305, 6.555], [1.136, 9.191, 7.252], [9.764, 0.592, 7.603], [7.181, 0.712, 6.754], [9.966, 7.511, 7.436], [6.162, 2.071, 3.889], [9.872, 4.596, 7.016], [9.619, 7.582, 2.481], [7.602, 5.921, 6.984], [3.263, 5.21, 10.314], [1.371, 3.219, 6.723], [7.347, 4.576, 4.601], [1.121, 2.354, 3.539], [9.756, 6.945, 5.044], [2.081, 3.839, 1.738], [6.179, 3.268, 6.838], [5.979, 7.21, 9.024], [8.204, 3.444, 8.396], [3.892, 1.935, 0.678], [8.538, 0.998, 3.638], [0.65, 5.433, 9.359], [9.877, 10.341, 10.039], [4.403, 9.138, 8.064], [2.844, 4.882, 5.006], [0.162, 2.206, 1.295], [6.591, 5.166, 10.237], [8.924, 3.568, 2.653]], "Ta": [[7.44, 3.472, 10.306], [2.106, 1.828, 1.748], [10.011, 8.431, 0.889], [5.325, 2.156, 2.227], [4.112, 6.497, 9.309], [0.859, 1.504, 7.178], [4.884, 9.042, 1.273], [0.551, 8.145, 5.636], [8.658, 0.469, 5.655], [5.86, 8.693, 4.881], [3.124, 9.922, 6.901]], "Ti": [[3.395, 0.89, 9.777], [7.868, 2.824, 3.912], [1.636, 8.893, 2.717], [8.274, 7.359, 6.248], [7.767, 4.083, 6.646], [6.218, 8.982, 8.529], [9.921, 9.41, 8.238], [3.354, 6.421, 5.871], [1.91, 5.758, 1.044], [7.912, 10.449, 10.304], [6.34, 5.835, 3.693], [3.29, 4.399, 3.284], [10.027, 4.066, 8.826], [0.04, 3.656, 2.618], [6.894, 6.862, 0.25], [5.966, 1.71, 7.862], [0.862, 6.957, 8.501]]}}, "run_times": ["melt and quench on the learned potential PET-MAD-S 1.6 (with VASP's single points, to correct its pressure), 6 runs (98 to 104 atoms): 6,230 to 6,889 s each on 4 vCPUs (AMD EPYC).", "r²SCAN+rVV10 relaxation in VASP, 6 runs (98 to 104 atoms): 602 to 1,978 s each on 16 vCPUs (AMD EPYC, Intel Xeon).", "r²SCAN response to a field in VASP, 4 runs (98 to 104 atoms): 1,147 to 2,300 s each on 16 vCPUs (AMD EPYC, Intel Xeon).", "r²SCAN+rVV10 force constants in VASP, 4 runs (98 to 104 atoms): 665 to 764 s each on 16 vCPUs (AMD EPYC).", "r²SCAN+rVV10 elastic constants in VASP, 6 runs (98 to 104 atoms): 1,020 to 4,353 s each on 16 vCPUs (AMD EPYC, Intel Xeon).", "HSE06 levels in VASP, 4 runs (98 to 104 atoms): 202 to 397 s each on 16 vCPUs (AMD EPYC).", "r²SCAN optical spectrum in VASP, 4 runs (98 to 104 atoms): 655 to 1,087 s each on 16 vCPUs (AMD EPYC)."]}